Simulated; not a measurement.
{"formula": "Ca2MnBr6", "space_group": "C2/m", "property": "effective masses", "method": {"name": "r²SCAN+U+rVV10 without spin–orbit coupling or phonons, as the bare bands' conductivity masses, averaged over each edge's carriers at 300 K", "program": "The DFT code and BoltzTraP2 26.3.1", "known_error": "We have no test on magnets, whose masses depend strongly on the functional and the U."}, "notes": ["A carrier's mass is the harmonic mean over directions.", "The distance to the next band is the least at one k-point, among the states within 0.1 eV of the edge.", "The moments are held in their order, which a real crystal may have lost at 300 K. Another order, even of nearly the same energy, can halve or double a heavy mass.", "Values are capped at 50 mₑ. A heavier mass is only rough, and the interpolation's noise can make it far too light.", "These masses can depend strongly on the U, and with the same U two codes differed by a quarter in one of our tests. Real carriers in such a crystal may hop as small polarons, which are left out.", "The remaining notes are on the crystal's structure and ground state.", "In our tests on five chlorides and bromides, the gap in r²SCAN with a U was up to 1.5 eV too narrow.", "r²SCAN+U+rVV10 can choose the wrong magnetic order, or give one to a crystal that really has none."], "caution": "The crystal's structure or ground state is in some doubt; see the notes after the results.", "structure": {"cell": {"a": 14.432, "b": 4.088, "c": 9.502, "beta": 102.2}, "sites": [["Ca", "4i", 0.3341, 0, 0.6739], ["Mn", "2a", 0, 0, 0], ["Br", "4i", 0.0228, 0, 0.2891], ["Br", "4i", 0.3085, 0, 0.3633], ["Br", "4i", 0.3705, 0, 0.9834]], "relaxed_in": "r²SCAN+U+rVV10 (U = 1.7 eV on Mn)", "starting_structure": "a calculated one from the Alexandria database"}, "values": {"electron_mass_mₑ": 2.0, "electron_masses_by_direction_mₑ": {"along b": 0.66, "at 24° from [101]": "over 50", "along [10−1]": "over 50"}, "electron_mass_within_layers_mₑ": 1.3, "electron_density_of_states_mass_mₑ": 4.4, "effective_density_of_conduction_states_at_300_K_per_cm3": 2.4e+20, "distance_to_the_next_conduction_band_of_its_spin_eV": 0.31, "hole_mass_mₑ": 3.0, "hole_masses_by_direction_mₑ": {"along b": 1.0, "at 19° from [101]": "over 50", "at 5° from [10−1]": "over 50"}, "hole_mass_within_layers_mₑ": 2.0, "hole_density_of_states_mass_mₑ": 5.7, "effective_density_of_valence_states_at_300_K_per_cm3": 3.5e+20, "distance_to_the_next_valence_band_of_its_spin_eV": 0.02}, "ground_state": {"method": "r²SCAN+U+rVV10", "program": "dft", "energy_above_hull_meV_per_atom": 13, "magnetic_order": "antiferromagnetic", "kind_of_order_is_decided_in_this_method": false}, "notes_on_the_results": {"notes": ["Electrons: 0.66 mₑ along b, 140 at 24° from [101] and 4600 along [10−1], with a harmonic mean of 1.99. Within the layers the mass runs from 0.66 mₑ along b to 140 at 24° from [101], with a harmonic mean of 1.32, or 1.31 with the heavier counted as 50. Their density-of-states mass, with all bands and valleys, is 4.45 mₑ. At the edge's own wavevector, the next band of its spin lies 0.47 eV higher. Among the states within 0.1 eV of the edge, that vertical distance falls to about 0.31 eV.", "Holes: 1.01 mₑ along b, 83 at 19° from [101] and 190 at 5° from [10−1], with a harmonic mean of 2.99. Within the layers the mass runs from 1.01 mₑ along b to 83 at 24° from [101], with a harmonic mean of 2.00, or 1.99 with the heavier counted as 50. Their density-of-states mass, with all bands and valleys, is 5.74 mₑ. At the edge's own wavevector, the next band of its spin lies 0.15 eV lower. Among the states within 0.1 eV of the edge, that vertical distance falls to about 0.02 eV.", "The magnetic cell is twice as large as the crystal's primitive cell. That folds the bands, so the next band can be the same one, brought from another wavevector.", "The remaining notes are on the crystal's structure and ground state.", "The magnetic order is undecided, since the lowest states are too close to rank with confidence.", "The gap depends on the order: in r²SCAN+U+rVV10 and on the same k-points, another state, with a net moment of 5.0 μB per formula unit, has a gap that is 0.09 eV narrower."]}, "run_times": {"this_property": ["r²SCAN+U+rVV10 single point with band energies, 6 runs (18 atoms, 81 k-points, spin-polarised): from 26 s (bands at 2 k-points) to 2.5 min (bands at 320 k-points) on 16 vCPUs, summing to 7.0 min.", "BoltzTraP2, band interpolation and Boltzmann transport (18 atoms, 12 bands, 498 irreducible k-points): 5 s on 4 vCPUs (Intel Xeon).", "Together these used 1.9 vCPU-hours."]}}